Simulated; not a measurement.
{"subject": "A step of wet etching: the Si–O bond of Si(CH₂CH₂CF₃)(CH₃)₂–OSiH₃, attacked in water by H₃O⁺ (hydrolysis), with 3 further water molecules", "context": "The cluster is a free molecule that stands for one site of a silylated oxide or low-k film, with no lattice to hold it. The etchant is met in acid baths. Clusters and etchants are crossed systematically, so this needn't be a workable etch, and one step's rate isn't a film's etch rate.", "cluster_smiles": "C[Si:1](C)(CCC(F)(F)F)[O:2][SiH3]", "etchant_smiles": "[OH3+:3]", "numbered_atoms": "1 is the centre, 2 leaves it, and 3 or an atom like it attacks. Protons on N, O, S and halogens are free to move, so the names are of the starting forms.", "total_charge": 1, "method": {"search": "A learned potential (OrbMol-v2), with a correction for the solvent that we fitted to DFT, searched at random for the complexes, intermediates and saddles, with protons passing directly or by way of the other molecules. It kept only paths on which the named etchant breaks the named bond, though a water may bind the centre too, and which leave the cluster's other bonds whole. So an attack by another of the molecules, on another bond or on a capping group may be faster. Most of that search ran on a quicker network that we taught to copy the potential, which then refined the lowest. All structures are closed shells, so no path by way of radicals, or of the solid's own electrons and holes, was searched.", "structures_and_vibrations": "B3LYP-D4 in PySCF, in a C-PCM continuum of water with SMD's radii (but at least 2 Å for metals), then converged the lowest candidates, followed each saddle downhill to both its ends by relaxations in short steps, and gave the vibrations, by differences of its forces. Its basis is def2-SVP on H to F, and def2-TZVP on heavier atoms without the main groups' f functions, with diffuse functions on N, chalcogens and halogens. Every structure, vibration and energy here is from DFT or beyond. ", "energies": "Final energies are single points by PySCF, in the def2-TZVPD basis with density fitting, in SMD's continuum of water at 25 °C, with SMD18's radii for Br and I and at least 2 Å for each metal. Elements past Kr have def2's scalar-relativistic core potentials, and there is no other relativity, no spin–orbit coupling and no counterpoise correction. The second continuum is C-PCM, with 1.2 times the van der Waals radii (1.32 Å for H, and at least 2.4 Å for metals) and no surface tensions. The values in a vacuum are on the same structures. There most ions with two or more negative charges don't bind their last electrons, which only the basis holds in. CCSD(T) is a composite estimate of its basis limit in a vacuum, with ωB97M-V's solvation energy added: Hartree–Fock in quadruple zeta, MP2's correlation extrapolated from triple and quadruple zeta (both by PySCF), and Psi4's DLPNO-CCSD(T) less its local MP2 in triple zeta, with its normal cut-offs, but for a tight one on pairs and looser ones on triples. The bases are jun-cc-pV(n+d)Z for H, B to F and Al to Cl, cc-pwCVnZ for the d block, and aug-cc-pwCVnZ less its highest diffuse shell for the heavier p block, with core potentials from Cu on. The d block's outer cores and the heavier p block's d shells are correlated, and other cores are frozen. On 14 small reactions of ours, the local approximation was 0.014 eV (0.6% of their mean size) from canonical CCSD(T) on average, and at most 0.04 eV (3%), and bound every complex a little too weakly.", "charges_and_bond_orders": "Charges, Wiberg's bond orders (both in intrinsic atomic orbitals) and frontier levels are ωB97M-V's in SMD. Atoms are numbered by their lines in that point's own structure, and angles are in degrees.", "free_energies": "A free energy adds to each method's energy the zero-point and thermal terms of a rigid rotor and harmonic oscillator, with Grimme's free-rotor entropy for soft modes, at 1 mol/L. Each state is the lowest arrangement that was found for it, with no symmetry number or entropy of conformers, so values are for one bond. Changes of conformer and of hydrogen bonds, the moves of protons away from an intermediate's centre or within the reactants' and products' complexes, and a metal's uptake of water are all taken to be fast.", "barriers_and_rates": "The barrier is the largest rise in free energy along the path, from the separate reactants, their complex, or any intermediate that is reached before that rise's top. B3LYP-D4, with estimated thermal terms, judges which minima off the path are so reached. But where such a minimum seemed deep enough to raise the barrier, and its way in lay within about 30 kJ/mol of that top, ωB97M-V at 25 °C settles it for all methods. Every method's barrier is along the path that is lowest by ωB97M-V, which needn't be its own lowest. Rates are Eyring's, with no tunnelling or recrossing. The continuum is that of pure water at 25 °C at every temperature, which is a rough stand-in for a hot or concentrated bath, and its own entropy is counted in the energy. Bringing molecules together costs a gas's entropy here, so a barrier from the separate reactants probably grows too fast with temperature, by roughly 15 kJ/mol in 100 K, and these rates give no reliable activation energy."}, "known_errors": "These calculations missed their check against measurements, in every method. On 31 measured rates of molecules in water, ωB97M-V's barriers are 13 kJ/mol (17%) off on average, which is over a hundredfold in rate. It orders 49 of 53 clearly different pairs of molecules' rates rightly, but its differences are about as far off as the measured ones are large. Against 19 etch rates of Si, Ge and their compounds, each taken as one site's barrier, it's 27 kJ/mol (30%) off, and orders only 16 of 21 clear pairs rightly, so it doesn't predict selectivities. Its 22 activation energies are 30 kJ/mol (51%) too low on average. No molecule tested an oxidation, fluoride's attack on Si, or any bond of Si or Ge but Si–O, and nothing tested HfO₂, ZrO₂, a low-k film or any III–V compound but AlN. For Si–O bonds, ωB97M-V's barriers are 13 kJ/mol (19%) too high on average for four methylsiloxanes with H₃O⁺ and OH⁻, but 30 (30%) too low against six etch rates of silica. H₃O⁺ has to stay beside the bond, and one of its own few waters attacks, so its barrier is probably higher than in a bath. Water's own path also runs in such a bath, so a barrier above water's doesn't mean that this etchant slows the step. In our own tests, three new searches in place of the one, with an earlier and less thorough way of following them up, moved 102 barriers by 4 kJ/mol (6%) on average, 13 of them by over 10, and by at most 26. Converging and vibrating the structures again in a triple-zeta basis on every atom moved 21 smaller cases' barriers by 1.2 kJ/mol (1.4%) on average, and by at most 4. The forces leave out the grid's response. Adding it, on a finer grid, moved 34 structures' free energies by 0.3 kJ/mol on average (0.4% of a typical barrier), and by at most 3.", "separate_reactants": {"about": "The zero of every level is the cluster alone at 1 mol/L, and the etchant together with its waters at 1 mol/L, each in the continuum.", "cluster": {"centre": "Si2", "centre's_charge": 1.59, "centre's_neighbours": [{"atoms": "Si2–O10", "group": "O(Si), which leaves", "length_ang": 1.668, "bond_order": 0.71, "charge": -1.0, "hydrogen_bonds_accepted": 0}, {"atoms": "Si2–C1", "group": "CH₃", "length_ang": 1.86, "bond_order": 0.84, "charge": -0.91, "angle_from_the_leaving_atom": 107}, {"atoms": "Si2–C3", "group": "CH₃", "length_ang": 1.861, "bond_order": 0.84, "charge": -0.91, "angle_from_the_leaving_atom": 109}, {"atoms": "Si2–C4", "group": "CH₂(C)", "length_ang": 1.877, "bond_order": 0.78, "charge": -0.72, "angle_from_the_leaving_atom": 108}], "highest_filled_eV": -10.181, "lowest_empty_eV": 0.94}, "etchant_with_its_waters": {"molecules": "H₃O⁺ + 3 H₂O", "highest_filled_eV": -12.24, "imaginary_modes_counted_as_real_per_cm": ["30i"]}}, "mechanism": "associative: the centre takes a new group, and the bond breaks afterwards", "lowest_path_found": [{"point": "the reactants' complex", "molecules": "Si₂C₅H₁₃OF₃ + H₃O⁺ + 3 H₂O", "energy_without_thermal_terms_by_ωB97M-V_kJ_per_mol": -32.4, "centre": "Si2", "centre's_charge": 1.57, "centre's_neighbours": [{"atoms": "Si2–O10", "group": "O(Si), which leaves", "length_ang": 1.697, "bond_order": 0.67, "charge": -0.98, "hydrogen_bonds_accepted": 1}, {"atoms": "Si2–C1", "group": "CH₃", "length_ang": 1.856, "bond_order": 0.85, "charge": -0.9, "angle_from_the_leaving_atom": 108}, {"atoms": "Si2–C3", "group": "CH₃", "length_ang": 1.86, "bond_order": 0.85, "charge": -0.91, "angle_from_the_leaving_atom": 108}, {"atoms": "Si2–C4", "group": "CH₂(C)", "length_ang": 1.871, "bond_order": 0.8, "charge": -0.71, "angle_from_the_leaving_atom": 106}]}, {"point": "saddle 1", "what": "Between the two ends of its descents, Si2–O15 forms and H30 moves from O14 to O10.", "unstable_mode_per_cm": "108i", "that_mode_mostly_changes": ["Si2–O15", "O14–H30"], "free_energy_at_25_C_kJ_per_mol": {"ωB97M-V": 97.6, "PBE0-D3(BJ)": 102.1, "r²SCAN-D4": 103.6, "LC-ωPBE-D3(BJ)": 101.1, "ωB97M-V in C-PCM": 102.5}, "energy_without_thermal_terms_by_ωB97M-V_kJ_per_mol": 31.1, "centre": "Si2", "centre's_charge": 1.5, "centre's_neighbours": [{"atoms": "Si2–O10", "group": "OH(Si), which leaves", "length_ang": 1.892, "bond_order": 0.43, "charge": -0.85, "hydrogen_bonds_accepted": 0}, {"atoms": "Si2–C1", "group": "CH₃", "length_ang": 1.864, "bond_order": 0.88, "charge": -0.87, "angle_from_the_leaving_atom": 93}, {"atoms": "Si2–C3", "group": "CH₃", "length_ang": 1.867, "bond_order": 0.88, "charge": -0.88, "angle_from_the_leaving_atom": 95}, {"atoms": "Si2–C4", "group": "CH₂(C)", "length_ang": 1.881, "bond_order": 0.83, "charge": -0.68, "angle_from_the_leaving_atom": 94}, {"atoms": "Si2–O15", "group": "OH₂", "length_ang": 2.271, "bond_order": 0.23, "charge": -0.73, "hydrogen_bonds_accepted": 0, "angle_from_the_leaving_atom": 178}], "other_changing_bonds": [{"atoms": "O10–H30", "length_ang": 1.086, "bond_order": 0.55}, {"atoms": "O14–H30", "length_ang": 1.378, "bond_order": 0.28}]}, {"point": "intermediate 1", "what": "an adduct", "molecules": "Si₂C₅H₁₆O₂F₃⁺ + 3 H₂O", "free_energy_at_25_C_kJ_per_mol": {"ωB97M-V": 95.9, "PBE0-D3(BJ)": 101.7, "r²SCAN-D4": 103.5, "LC-ωPBE-D3(BJ)": 100.0, "ωB97M-V in C-PCM": 100.9}, "energy_without_thermal_terms_by_ωB97M-V_kJ_per_mol": 26.1, "centre": "Si2", "centre's_charge": 1.5, "centre's_neighbours": [{"atoms": "Si2–O10", "group": "OH(Si), which leaves", "length_ang": 2.017, "bond_order": 0.34, "charge": -0.85, "hydrogen_bonds_accepted": 0}, {"atoms": "Si2–C1", "group": "CH₃", "length_ang": 1.87, "bond_order": 0.87, "charge": -0.88, "angle_from_the_leaving_atom": 91}, {"atoms": "Si2–C3", "group": "CH₃", "length_ang": 1.867, "bond_order": 0.88, "charge": -0.87, "angle_from_the_leaving_atom": 89}, {"atoms": "Si2–C4", "group": "CH₂(C)", "length_ang": 1.883, "bond_order": 0.82, "charge": -0.68, "angle_from_the_leaving_atom": 90}, {"atoms": "Si2–O13", "group": "OH₂", "length_ang": 2.034, "bond_order": 0.34, "charge": -0.7, "hydrogen_bonds_accepted": 0, "angle_from_the_leaving_atom": 177}]}, {"point": "saddle 2", "what": "Between the two ends of its descents, Si2–O10 breaks.", "unstable_mode_per_cm": "54i", "that_mode_mostly_changes": ["Si2–O10"], "free_energy_at_25_C_kJ_per_mol": {"ωB97M-V": 92.7, "PBE0-D3(BJ)": 98.9, "r²SCAN-D4": 100.2, "LC-ωPBE-D3(BJ)": 97.0, "ωB97M-V in C-PCM": 99.9}, "energy_without_thermal_terms_by_ωB97M-V_kJ_per_mol": 27.7, "note": "By ωB97M-V, with the thermal terms, it lies under a neighbouring minimum, and so is no barrier from that side.", "centre": "Si2", "centre's_charge": 1.52, "centre's_neighbours": [{"atoms": "Si2–O10", "group": "OH(Si), which leaves", "length_ang": 2.34, "bond_order": 0.18, "charge": -0.88, "hydrogen_bonds_accepted": 0}, {"atoms": "Si2–C1", "group": "CH₃", "length_ang": 1.863, "bond_order": 0.88, "charge": -0.87, "angle_from_the_leaving_atom": 83}, {"atoms": "Si2–C3", "group": "CH₃", "length_ang": 1.861, "bond_order": 0.88, "charge": -0.88, "angle_from_the_leaving_atom": 85}, {"atoms": "Si2–C4", "group": "CH₂(C)", "length_ang": 1.875, "bond_order": 0.83, "charge": -0.69, "angle_from_the_leaving_atom": 87}, {"atoms": "Si2–O15", "group": "OH₂", "length_ang": 1.884, "bond_order": 0.45, "charge": -0.69, "hydrogen_bonds_accepted": 0, "angle_from_the_leaving_atom": 177}], "other_imaginary_modes_counted_as_real_per_cm": ["68i", "8i"]}, {"point": "the products' complex", "molecules": "SiC₅H₁₁OF₃ + SiH₄O + H₃O⁺ + 2 H₂O", "energy_without_thermal_terms_by_ωB97M-V_kJ_per_mol": -16.5, "centre": "Si2", "centre's_charge": 1.58, "centre's_neighbours": [{"atoms": "Si2–O10", "group": "OH(Si), which leaves", "length_ang": 3.682, "bond_order": 0, "charge": -0.89, "hydrogen_bonds_accepted": 1}, {"atoms": "Si2–C1", "group": "CH₃", "length_ang": 1.858, "bond_order": 0.86, "charge": -0.9}, {"atoms": "Si2–C3", "group": "CH₃", "length_ang": 1.859, "bond_order": 0.85, "charge": -0.9}, {"atoms": "Si2–C4", "group": "CH₂(C)", "length_ang": 1.877, "bond_order": 0.79, "charge": -0.72}, {"atoms": "Si2–O13", "group": "OH", "length_ang": 1.696, "bond_order": 0.69, "charge": -0.84, "hydrogen_bonds_accepted": 1}]}], "barrier": {"range_over_the_methods_kJ_per_mol": 6.0, "that_range_as_percent_of_ωB97M-V's_barrier": 6, "by_ωB97M-V_it_runs": "from the separate reactants to saddle 1", "its_parts_by_ωB97M-V_kJ_per_mol": {"energy_in_a_vacuum": 4.6, "the_continuum": 26.5, "zero_point_energy": 8.5, "thermal_enthalpy": -1.1, "minus_T_times_entropy": 59.2}, "the_same_rise_by_the_structures'_B3LYP-D4_kJ_per_mol": 108.2}, "rates": [{"celsius": 25, "barrier_by_ωB97M-V_kJ_per_mol": 97.6, "log10_of_the_rate_per_second_with_1_mol_per_L_of_etchant": {"ωB97M-V": -4.3, "PBE0-D3(BJ)": -5.1, "r²SCAN-D4": -5.4, "LC-ωPBE-D3(BJ)": -4.9, "ωB97M-V in C-PCM": -5.2}, "log10_of_the_dilute_rate_constant_from_the_separate_reactants_by_ωB97M-V_L_per_mol_s": -4.3}, {"celsius": 80, "barrier_by_ωB97M-V_kJ_per_mol": 108.4, "log10_of_the_rate_per_second_with_1_mol_per_L_of_etchant": {"ωB97M-V": -3.2, "PBE0-D3(BJ)": -3.8, "r²SCAN-D4": -4.1, "LC-ωPBE-D3(BJ)": -3.7, "ωB97M-V in C-PCM": -3.9}}, {"celsius": 160, "barrier_by_ωB97M-V_kJ_per_mol": 124.0, "log10_of_the_rate_per_second_with_1_mol_per_L_of_etchant": {"ωB97M-V": -2.0, "PBE0-D3(BJ)": -2.5, "r²SCAN-D4": -2.7, "LC-ωPBE-D3(BJ)": -2.4, "ωB97M-V in C-PCM": -2.6}}], "another_path": {"mechanism": "direct: no adduct of the new group was found to lie on the path", "points": ["the reactants' complex", {"point": "saddle 3", "what": "Between the two ends of its descents, Si2–O13 forms, Si2–O10 breaks, H31 moves from O14 to O10 and H32 moves from O13 to O15.", "unstable_mode_per_cm": "97i", "that_mode_mostly_changes": ["Si2–O13"], "free_energy_at_25_C_kJ_per_mol": {"ωB97M-V": 106.8, "PBE0-D3(BJ)": 112.8, "r²SCAN-D4": 115.2, "LC-ωPBE-D3(BJ)": 110.5, "ωB97M-V in C-PCM": 113.0}, "energy_without_thermal_terms_by_ωB97M-V_kJ_per_mol": 37.3, "centre": "Si2", "centre's_charge": 1.51, "centre's_neighbours": [{"atoms": "Si2–O10", "group": "OH(Si), which leaves", "length_ang": 1.868, "bond_order": 0.45, "charge": -0.84, "hydrogen_bonds_accepted": 0}, {"atoms": "Si2–C1", "group": "CH₃", "length_ang": 1.858, "bond_order": 0.89, "charge": -0.88, "angle_from_the_leaving_atom": 96}, {"atoms": "Si2–C3", "group": "CH₃", "length_ang": 1.861, "bond_order": 0.88, "charge": -0.89, "angle_from_the_leaving_atom": 96}, {"atoms": "Si2–C4", "group": "CH₂(C)", "length_ang": 1.874, "bond_order": 0.84, "charge": -0.68, "angle_from_the_leaving_atom": 95}, {"atoms": "Si2–O13", "group": "OH₂", "length_ang": 2.464, "bond_order": 0.16, "charge": -0.76, "hydrogen_bonds_accepted": 0, "angle_from_the_leaving_atom": 179}], "other_changing_bonds": [{"atoms": "O10–H31", "length_ang": 1.058, "bond_order": 0.59}, {"atoms": "O14–H31", "length_ang": 1.443, "bond_order": 0.23}]}, "the products' complex"], "barrier_at_25_C_kJ_per_mol": {"ωB97M-V": 106.8, "PBE0-D3(BJ)": 112.8, "r²SCAN-D4": 115.2, "LC-ωPBE-D3(BJ)": 110.5, "ωB97M-V in C-PCM": 113.0}}, "net_reaction": {"about": "That bond's reaction with the neutral reagent, between separate molecules in the continuum with no explicit water, each at 1 mol/L but for water, which is pure. Against eight measured equilibria, ωB97M-V's net reactions are 28 kJ/mol (109%) too favourable for the four in which HF replaces a borate's OH, and 6 (47%) off on average for the rest.", "smiles": "C[Si](C)(CCC(F)(F)F)O[SiH3] + O >> C[Si](C)(O)CCC(F)(F)F + O[SiH3]", "free_energy_at_25_C_kJ_per_mol": {"ωB97M-V": 9.0, "PBE0-D3(BJ)": 10.0, "r²SCAN-D4": 8.2, "LC-ωPBE-D3(BJ)": 11.9, "CCSD(T)": 10.8, "ωB97M-V in C-PCM": 9.5}, "energy_without_thermal_terms_by_ωB97M-V_kJ_per_mol": 23.0}, "starts_in_the_search": 8448, "series": ["Si(CH₃)₂R–OSiH₃, in which what changes is the group R on the centre", "Si(CH₂CH₂CF₃)(CH₃)₂–OSiH₃ with each etchant"], "structures_ang": {"the separate cluster": ["C 1.300 1.861 0.999", "Si 1.043 0.350 -0.054", "C 2.277 0.244 -1.443", "C -0.697 0.297 -0.756", "C -1.802 0.377 0.301", "C -3.194 0.313 -0.276", "F -3.443 -0.852 -0.925", "F -4.148 0.423 0.682", "F -3.440 1.302 -1.170", "O 1.231 -0.974 0.943", "Si 1.096 -2.605 1.020", "H 1.155 2.775 0.399", "H 2.322 1.883 1.412", "H 0.588 1.888 1.839", "H 3.309 0.241 -1.055", "H 2.130 -0.675 -2.035", "H 2.170 1.107 -2.121", "H -0.795 -0.633 -1.342", "H -0.792 1.131 -1.472", "H -1.748 1.317 0.871", "H -1.731 -0.449 1.026", "H 2.011 -3.254 0.046", "H -0.296 -3.029 0.720", "H 1.455 -3.039 2.391"], "the reactants' complex": ["C 0.372 -2.841 1.031", "Si -0.387 -1.822 -0.322", "C -1.043 -2.855 -1.723", "C 0.822 -0.526 -0.921", "C 0.221 0.495 -1.891", "C 1.233 1.469 -2.438", "F 2.210 0.863 -3.158", "F 0.666 2.383 -3.265", "F 1.865 2.176 -1.469", "O -1.688 -0.966 0.351", "Si -3.341 -1.011 0.175", "O -0.382 3.105 0.847", "O 2.284 2.941 1.574", "O 1.555 0.534 2.717", "O -0.860 0.916 2.041", "H -0.346 -3.583 1.416", "H 0.694 -2.202 1.869", "H 1.256 -3.382 0.654", "H -1.794 -3.581 -1.370", "H -1.503 -2.232 -2.507", "H -0.216 -3.422 -2.182", "H 1.244 -0.014 -0.041", "H 1.657 -1.067 -1.400", "H -0.562 1.096 -1.404", "H -0.239 0.008 -2.765", "H -3.854 -2.354 0.534", "H -3.711 -0.697 -1.225", "H -3.894 0.011 1.092", "H -0.750 1.799 1.507", "H -0.476 3.050 -0.117", "H 0.591 3.154 1.015", "H 2.598 3.609 2.205", "H 2.944 2.938 0.861", "H 1.950 -0.217 2.247", "H 1.954 1.342 2.312", "H 0.105 0.676 2.343", "H -1.174 0.206 1.408"], "saddle 1": ["C 0.820 -1.231 -2.458", "Si -0.237 -0.757 -0.999", "C -2.102 -0.815 -1.059", "C 0.602 -0.569 0.673", "C -0.239 0.227 1.677", "C 0.386 0.312 3.046", "F 1.621 0.889 3.031", "F -0.361 1.049 3.901", "F 0.553 -0.898 3.628", "O -0.129 1.090 -1.394", "Si -1.271 2.242 -1.874", "O 2.540 3.046 1.116", "O -1.554 -3.340 1.836", "O 2.151 2.020 -1.321", "O -0.405 -2.985 -0.597", "H 0.298 -0.951 -3.388", "H 1.761 -0.658 -2.427", "H 1.066 -2.300 -2.506", "H -2.449 -0.811 -2.105", "H -2.503 -1.715 -0.576", "H -2.545 0.054 -0.549", "H 0.843 -1.559 1.082", "H 1.561 -0.054 0.500", "H -0.398 1.263 1.341", "H -1.232 -0.224 1.828", "H -2.023 1.715 -3.031", "H -2.180 2.528 -0.746", "H -0.489 3.441 -2.241", "H 2.127 2.481 1.789", "H 0.888 1.472 -1.356", "H 2.107 3.909 1.215", "H -1.455 -2.509 2.328", "H -2.513 -3.482 1.787", "H 2.818 1.328 -1.462", "H 2.322 2.391 -0.409", "H -0.830 -3.161 0.283", "H 0.453 -3.437 -0.564"], "intermediate 1": ["C 0.771 1.768 1.551", "Si 0.301 -0.023 1.291", "C -0.469 -1.081 2.622", "C 0.613 -0.791 -0.399", "C 0.810 0.253 -1.504", "C 1.224 -0.344 -2.824", "F 2.403 -1.007 -2.757", "F 1.370 0.596 -3.786", "F 0.321 -1.243 -3.308", "O -1.550 0.520 0.704", "Si -2.472 1.892 1.026", "O -2.929 -1.341 -0.325", "O 2.154 -0.525 1.964", "O 4.084 0.226 0.324", "O -2.683 -0.812 -2.962", "H 1.858 1.909 1.474", "H 0.464 2.102 2.555", "H 0.303 2.432 0.809", "H -1.008 -0.437 3.335", "H -1.211 -1.761 2.173", "H 0.258 -1.683 3.185", "H 1.497 -1.442 -0.335", "H -0.241 -1.440 -0.647", "H 1.596 0.980 -1.247", "H -0.114 0.822 -1.689", "H -3.881 1.518 0.777", "H -2.267 2.280 2.437", "H -2.059 2.990 0.126", "H -2.849 -1.229 -1.310", "H -2.558 -2.215 -0.127", "H -2.086 -0.269 0.292", "H 2.909 -0.234 1.367", "H 2.293 -1.470 2.139", "H 4.359 1.147 0.461", "H 3.740 0.205 -0.584", "H -3.192 -1.372 -3.569", "H -1.759 -0.923 -3.238"], "saddle 2": ["C 0.234 -0.600 -2.010", "Si -0.917 -0.400 -0.558", "C -2.691 0.132 -0.746", "C -0.194 -0.233 1.163", "C 1.164 -0.925 1.321", "C 1.760 -0.759 2.696", "F 0.974 -1.261 3.679", "F 2.958 -1.384 2.810", "F 1.982 0.541 3.018", "O -0.423 1.870 -0.840", "Si -1.081 2.985 -1.882", "O 3.749 0.775 -1.117", "O -2.730 -3.002 1.568", "O 1.934 2.378 0.155", "O -1.324 -2.235 -0.430", "H -0.214 -0.153 -2.911", "H 1.185 -0.082 -1.819", "H 0.451 -1.657 -2.223", "H -2.930 0.333 -1.802", "H -3.373 -0.656 -0.393", "H -2.892 1.044 -0.166", "H -0.116 0.829 1.429", "H -0.927 -0.681 1.856", "H 1.093 -2.009 1.141", "H 1.908 -0.524 0.617", "H -1.462 2.305 -3.142", "H -2.291 3.589 -1.275", "H -0.075 4.039 -2.154", "H 4.617 0.738 -0.684", "H 0.494 2.066 -0.460", "H 3.442 -0.146 -1.129", "H -2.663 -2.345 2.281", "H -3.678 -3.059 1.365", "H 2.607 1.786 -0.266", "H 1.926 2.125 1.091", "H -1.900 -2.552 0.359", "H -0.596 -2.872 -0.541"], "the products' complex": ["C -1.120 1.587 2.666", "Si -0.236 1.636 1.034", "C 0.248 3.354 0.514", "C 1.265 0.511 1.003", "C 0.942 -0.952 1.323", "C 2.117 -1.883 1.169", "F 3.167 -1.555 1.957", "F 1.795 -3.164 1.473", "F 2.602 -1.912 -0.104", "O -0.244 0.384 -2.429", "Si 0.822 1.296 -3.319", "O -1.735 -2.976 -0.294", "O -1.352 1.017 -0.083", "O -2.882 -0.885 0.467", "O 0.252 -2.230 -2.026", "H -0.462 1.958 3.470", "H -1.427 0.561 2.924", "H -2.022 2.220 2.643", "H 0.707 3.352 -0.488", "H -0.630 4.021 0.489", "H 0.980 3.778 1.221", "H 2.008 0.907 1.716", "H 1.719 0.591 0.001", "H 0.155 -1.345 0.662", "H 0.587 -1.071 2.358", "H 0.915 0.784 -4.708", "H 0.284 2.674 -3.314", "H 2.174 1.277 -2.706", "H -0.052 -0.585 -2.311", "H -1.021 -2.750 -0.942", "H -2.343 -3.568 -0.765", "H -2.994 -0.928 1.434", "H -0.993 0.826 -0.992", "H -2.407 -1.775 0.152", "H -2.244 -0.072 0.253", "H 1.124 -2.326 -1.607", "H 0.301 -2.757 -2.841"], "saddle 3": ["C -0.859 -1.393 2.478", "Si -0.297 -0.275 1.104", "C 0.326 1.442 1.458", "C 0.138 -1.071 -0.536", "C 0.282 -0.054 -1.673", "C 0.517 -0.693 -3.018", "F -0.511 -1.486 -3.412", "F 1.626 -1.472 -3.047", "F 0.678 0.233 -3.995", "O -2.011 0.250 0.577", "Si -2.947 1.614 0.994", "O 3.014 2.485 -0.744", "O 1.970 -0.925 1.817", "O -3.309 -1.383 -0.801", "O 3.666 -0.133 -0.170", "H -1.426 -0.804 3.217", "H -0.038 -1.905 2.995", "H -1.544 -2.152 2.065", "H 0.118 2.108 0.605", "H -0.174 1.860 2.347", "H 1.406 1.458 1.647", "H 1.059 -1.659 -0.432", "H -0.668 -1.786 -0.767", "H 1.130 0.624 -1.500", "H -0.619 0.569 -1.783", "H -2.838 1.801 2.453", "H -2.427 2.785 0.262", "H -4.322 1.277 0.578", "H 2.058 2.619 -0.644", "H 3.201 2.737 -1.662", "H -2.531 -0.467 -0.002", "H 2.616 -0.655 1.113", "H 2.060 -1.888 1.879", "H -3.356 -2.257 -0.378", "H -2.867 -1.536 -1.653", "H 3.425 0.793 -0.416", "H 3.454 -0.660 -0.956"]}, "run_times": ["search by a learned potential (OrbMol-v2) plus a model of solvation (37 atoms): 1,694 s on 32 vCPUs (Intel Xeon).", "convergence of saddles, with the descents to their ends, by B3LYP-D4 in C-PCM water, in PySCF, 4 runs (37 atoms): 549 to 1,744 s each on 16 vCPUs (AMD EPYC, Intel Xeon).", "relaxation of the lowest candidates by B3LYP-D4 in C-PCM water, in PySCF, 3 runs (37 atoms): 845 to 1,075 s each on 16 vCPUs (AMD EPYC, Intel Xeon).", "vibrations by B3LYP-D4 in C-PCM water, in PySCF, 7 runs (37 atoms): 1,295 to 1,992 s each on 32 vCPUs (AMD EPYC).", "search by a learned potential (OrbMol-v2) plus a model of solvation, 3 runs (13 to 24 atoms): 64 to 310 s each on 16 vCPUs (AMD EPYC).", "relaxation of the lowest candidates by B3LYP-D4 in C-PCM water, in PySCF, 2 runs (21 to 24 atoms): 210 to 624 s each on 8 vCPUs (AMD EPYC).", "vibrations by B3LYP-D4 in C-PCM water, in PySCF, 2 runs (21 to 24 atoms): 392 to 483 s each on 16 vCPUs (AMD EPYC, Intel Xeon).", "relaxation of the lowest candidates by B3LYP-D4 in C-PCM water, in PySCF, 3 runs (3 to 13 atoms): 17 to 107 s each on 4 vCPUs (AMD EPYC).", "vibrations by B3LYP-D4 in C-PCM water, in PySCF, 3 runs (3 to 13 atoms): 7 to 149 s each on 4 vCPUs (AMD EPYC, Intel Xeon).", "search by a learned potential (OrbMol-v2) plus a model of solvation, 2 runs (3 to 6 atoms): 10 to 18 s each on 4 vCPUs (AMD EPYC).", "def2-TZVPD single points in PySCF, in four functionals in SMD water, and in ωB97M-V also in C-PCM and a vacuum, 6 runs (37 atoms): 1,060 to 1,429 s each on 8 vCPUs (AMD EPYC, Intel Xeon).", "def2-TZVPD single points in PySCF, in four functionals in SMD water, and in ωB97M-V also in C-PCM and a vacuum, 5 runs (3 to 24 atoms): 18 to 743 s each on 4 vCPUs (AMD EPYC, Intel Xeon)."]}